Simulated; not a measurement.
{"formula": "Y6GeSb2Se3", "space_group": "C2/m", "property": "Bader charges", "method": {"name": "r²SCAN+rVV10, with Bader's analysis of the density", "program": "our DFT code", "known_error": "In our tests on over 100 crystals, our DFT code's and VASP's mean charges of an element differed by 0.01 e in the median, and by about 0.3 e at most, in perchlorates, where our DFT code's match a calculation with all the electrons."}, "notes": ["A Bader charge is not an oxidation state: in a salt it's usually smaller, and in an alloy it also counts how the atoms share the space.", "Our own script averages the atoms' charges, and gives any maximum of the density on a bond between two like atoms of a non-metal or metalloid to those atoms.", "Electrons between the atoms, as in an electride, count as an atom's unless the density has a maximum there.", "The values leave out spin–orbit coupling."], "values": {"mean_charges_e": {"Y": 1.73, "Ge": -2.16, "Sb": -1.81, "Se": -1.55}, "mean_basin_volumes_Å3": {"Y": 16.4, "Ge": 35.1, "Sb": 39.5, "Se": 33.4}}, "structure": {"cell": {"a": 18.229, "b": 4.193, "c": 8.383, "beta": 102.71}, "sites": [["Y", "4i", 0.1603, 0, 0.0737], ["Y", "4i", 0.1632, 0, 0.589], ["Y", "4i", 0.4979, 0, 0.2345], ["Ge", "2a", 0, 0, 0], ["Sb", "4i", 0.3328, 0, 0.6654], ["Se", "2c", 0, 0, 0.5], ["Se", "4i", 0.3315, 0, 0.1655]], "relaxed_in": "r²SCAN+rVV10", "starting_structure": "a calculated one from the Alexandria database"}, "ground_state": {"method": "r²SCAN+rVV10", "program": "our DFT code", "energy_above_hull_meV_per_atom": 31, "magnetic_order": "none"}, "run_times": {"this_property": ["Our DFT code, r²SCAN+rVV10 single point with Bader charges (12 atoms, 288 k-points): 27 s on 16 vCPUs (AMD EPYC)."]}}